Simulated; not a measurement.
{"formula": "LaCu3Al2", "space_group": "Cmcm", "property": "electric field gradients and quadrupole couplings", "method": {"name": "r²SCAN", "program": "dft", "known_error": "In our tests on 74 crystals, 83 quadrupole couplings of various elements lay typically 10% from the measured ones, and within 25% four times in five, though small ones can be far off."}, "notes": ["The gradients are for atoms at rest. Vzz is the tensor's principal value of largest size. A coupling is the size of eQVzz/h, for the isotope's tabulated quadrupole moment Q (Stone, IAEA, INDC(NDS)-0833, 2021). A site's number counts its element's sites in the structure's order."], "caution": "Some of these results are doubtful; see the notes after them.", "values": {"sites": {"La": {"Vzz_1e21_V_per_m2": -4.36, "asymmetry": 0.89, "isotope": "139La", "quadrupole_coupling_size_MHz": 21.7, "highest_NQR_line_MHz": 4.26}, "Cu1": {"Vzz_1e21_V_per_m2": -0.68, "asymmetry": 0.47, "Vzz_axis": "along a", "isotope": "63Cu", "quadrupole_coupling_size_MHz": 3.62, "highest_NQR_line_MHz": 1.87}, "Cu2": {"Vzz_1e21_V_per_m2": -3.04, "asymmetry": 0.55, "Vzz_axis": "at 32° to its shortest bond (to Al)", "isotope": "63Cu", "quadrupole_coupling_size_MHz": 16.2, "highest_NQR_line_MHz": 8.49}, "Al": {"Vzz_1e21_V_per_m2": -0.71, "asymmetry": 0.52, "isotope": "27Al", "quadrupole_coupling_size_MHz": 2.53, "highest_NQR_line_MHz": 0.725}}}, "structure": {"cell": {"a": 9.904, "b": 8.076, "c": 5.217}, "sites": [["La", "4c", 0, 0.1887, 0.25], ["Cu", "4c", 0, 0.5728, 0.25], ["Cu", "8g", 0.1866, 0.776, 0.25], ["Al", "8e", 0.2926, 0, 0]], "relaxed_in": "r²SCAN", "starting_structure": "a calculated one from the Alexandria database"}, "ground_state": {"method": "r²SCAN", "program": "dft", "energy_above_hull_meV_per_atom": 19, "magnetic_order": "none"}, "notes_on_the_results": {"notes": ["At Cu1, a coarser mesh of k-points changes the gradient by 11%.", "By Löwdin's projections, Cu1's d orbitals hold 9.71 electrons, and dxy + dx²−y² − (dxz + dyz)/2 − dz² is +0.04, with z along the axis of Vzz; Cu2's d orbitals hold 9.71 electrons, and dxy + dx²−y² − (dxz + dyz)/2 − dz² is +0.03, with z along the axis of Vzz. These counts move charge from anions to cations, so they compare only between sites with like neighbours, and to about 0.03 electron. A positive imbalance makes Vzz more positive, but uneven p orbitals, which aren't counted, often outweigh it.", "At La and Al, a coarser mesh of k-points may change the gradient by up to a quarter, or by 0.04 × 10²¹ V/m² where it is small.", "Where the asymmetry is near 1, Vzz's sign and axis say little.", "The remaining notes are on the crystal's structure and ground state.", "The crystal lies 19 meV per atom above another structure of this formula, one from the Materials Project in space group Cmmm."]}, "run_times": {"this_property": ["r²SCAN single point with electric field gradients, 2 runs (12 atoms): 10 s (896 k-points) and 17 s (448 k-points) on 16 vCPUs.", "r²SCAN single point (12 atoms, 448 k-points): 9 s on 16 vCPUs (AMD EPYC).", "Together these used 9.6 vCPU-minutes."]}}